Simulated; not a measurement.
{"formula": "Ti8NiCu3", "space_group": "P4/mmm", "property": "relaxed structure and formation energy", "method": {"name": "r²SCAN", "program": "dft", "known_error": "On magnetic metals in our tests, it missed measured formation enthalpies by 0.08 eV per atom and volumes by 2% on average. Its competing phases and elements may have used any of our builds. Put on one zero, their energies agreed within 0.13 meV per atom in nine of ten, but about one magnetic run in fifty ended in another state."}, "notes": ["A learned potential took the relaxation's first steps, and DFT finished it. No distortion of lower symmetry was looked for, except any that an order of spins or orbitals brings, so the crystal may be unstable against one.", "The hull is built from a list of measured and predicted phases of these elements, in the same method. Most of those were relaxed by a learned potential and then loosely by DFT, which in a few left the potential's cell as it was.", "In our tests the cohesive energies of 22 transition metals missed by 0.4 eV per atom on average, and a compound carries its elements' errors in proportion.", "The states at the Fermi level are averaged over about 0.1 eV.", "A label such as Ti1 counts that element's sites, in the structure's order.", "The formation energy is relative to ω-Ti (lower in r²SCAN than its usual form), ferromagnetic fcc Ni and fcc Cu.", "Our list of phases has no other structure of this formula, so none was compared.", "The relaxed crystal is itself among the listed phases, one from the Materials Project."], "caution": "Some of these results are doubtful; see the notes after them.", "structure": {"cell": {"a": 2.94, "c": 20.867}, "sites": [["Ti", "2g", 0, 0, 0.1641], ["Ti", "2g", 0, 0, 0.3279], ["Ti", "2h", 0.5, 0.5, 0.0746], ["Ti", "2h", 0.5, 0.5, 0.4181], ["Ni", "1a", 0, 0, 0], ["Cu", "1b", 0, 0, 0.5], ["Cu", "2h", 0.5, 0.5, 0.2459]], "relaxed_in": "r²SCAN", "before_relaxation": {"source": "a calculated one from the Materials Project", "space_group": "P4/mmm", "cell": {"a": 2.941, "c": 20.848}, "sites": [["Ti", "2g", 0, 0, 0.1645], ["Ti", "2g", 0, 0, 0.3285], ["Ti", "2h", 0.5, 0.5, 0.0749], ["Ti", "2h", 0.5, 0.5, 0.4184], ["Ni", "1a", 0, 0, 0], ["Cu", "1b", 0, 0, 0.5], ["Cu", "2h", 0.5, 0.5, 0.2465]]}}, "values": {"formation_energy_eV_per_atom": -0.156, "energy_above_hull_meV_per_atom": 1, "cohesive_energy_eV_per_atom": 4.64, "band_gap_eV": 0.0, "states_at_fermi_level_per_eV_per_atom": 0.54, "unenhanced_sommerfeld_coefficient_mJ_per_K2_per_mol_of_atoms": 1.27, "density_g_per_cm3": 5.82, "volume_Å3_per_atom": 15.03, "magnetic_order": "antiferromagnetic", "kind_of_order_is_decided_in_this_method": false, "net_moment_μB_per_formula_unit": 0.0, "dimensions_of_bonding": 3, "is_polar": false, "nearest_neighbours_Å": {"Ti–Ni": 2.6, "Ti–Cu": 2.69}, "neighbours": {"Ti1": "4 Cu at 2.69 Å, 9 Ti (4 at 2.79, 4 at 2.94 and 1 at 3.42 Å) and 1 Ni at 3.42 Å", "Ti2 and Ti4": "4 Cu at 2.69 Å and 9 Ti (8 at 2.80 to 2.94 and 1 at 3.42 Å)", "Ti3": "4 Ni at 2.60 Å and 9 Ti (4 at 2.79, 4 at 2.94 and 1 at 3.11 Å)", "Ni": "8 Ti at 2.60 Å and 4 Ni at 2.94 Å [distorted cuboctahedron]", "Cu1 and Cu2": "8 Ti at 2.69 Å and 4 Cu at 2.94 Å [cuboctahedron]"}, "lowest_mixture_of_other_formulas": [{"formula": "Ti2Cu", "space_group": "I4/mmm", "share_of_atoms": 0.75, "formation_energy_eV_per_atom": -0.117, "structure_is_from": "the Materials Project"}, {"formula": "Ti2Ni", "space_group": "Fd-3m", "share_of_atoms": 0.25, "formation_energy_eV_per_atom": -0.28, "structure_is_from": "the Materials Project"}], "energy_above_that_mixture_meV_per_atom": 1}, "notes_on_the_results": {"notes": ["The magnetic order is undecided, since the lowest states are too close to rank with confidence. Only some starts reach its moments, and DFT often gives such a metal moments that the real one lacks, so this one's may not be real."]}, "run_times": {"relaxation_and_ground_state": ["The learned potential PET-OMat, first guess at the structure, which DFT may not use (12 atoms): 17 s on 4 vCPUs (AMD EPYC).", "r²SCAN single point, 15 runs: from 11 s (12 atoms, 288 k-points, light settings) to 6.0 min (48 atoms, 72 k-points, spin-polarised, light settings) on 4 vCPUs, summing to 16 min.", "r²SCAN single point (24 atoms, 98 k-points, spin-polarised, light settings): 22 s on 16 vCPUs (Intel Xeon).", "r²SCAN relaxation (12 atoms, 200 k-points, 5 steps): 13 s on 16 vCPUs (Intel Xeon).", "r²SCAN single point with band energies (24 atoms, 288 k-points, bands at 79 k-points, spin-polarised): 3.3 min on 4 vCPUs (AMD EPYC).", "Together these used 90 vCPU-minutes."]}}